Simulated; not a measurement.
{"material": "amorphous SiO₂", "defect": "C in place of O", "method": "These results are calculated by density functional theory, in the hybrid HSE06 unless a key names another functional. The film is modelled by 6 periodic cells, with no surface, which were chosen from 12 for a low energy, a wide gap and few dangling bonds. First the learned potential PET-MAD-S 1.6 quenched them from the melt at about 80 K/ps, with springs to keep hot anions from pairing. r²SCAN then aged each by keeping whichever of over 100 local disturbances lowered it, and r²SCAN+rVV10 relaxed it to zero stress. Plain r²SCAN then relaxed its atoms once more. Each site is a random O atom of a cell. The film only relaxes about the defect, and isn't melted or annealed with it, so an impurity that was there during growth may be bonded otherwise. Our plane-wave PAW DFT code relaxed each charge at fixed volume and spin, first in r²SCAN (500 eV) from distorted starts and from the neighbouring charges' structures, and then in HSE06 (450 eV) from the best of those, at the k-point (¼, ¼, ¼), with Γ too for the band edges. Spin–orbit coupling and zero-point motion are left out. Charged cells have Kumagai and Oba's correction, and vertical levels that of Gake et al., both in our own code, with the film's dielectric constants from perturbation theory in r²SCAN, at Γ in one to three of its cells.", "known_error": "In our tests, mostly on vacancies, H and main-group guests in oxides and nitrides, a site's thermodynamic level in HSE06 moved by 0.05 eV in VASP at the same structures (root mean square), by 0.2 in a cell four times as large, and by 0.2 with 60% more starts, which moved a mean of six sites by 0.1. Most hardly moved, and a few by 1 eV or more. Those starts moved HSE06's vertical levels by 0.4 eV, and formation energies in both HSE06 and r²SCAN by 0.2, apart from two sites in Si₃N₄. Where we compared them, HSE06's gaps of such cells lay from about 1.5 eV under measured ones (SiO₂ and AlN) to about 1 over (Nb₂O₅), so whether a level near an edge is in a real film's gap isn't settled.", "check_against_measurements": "In HSE06, eleven vertical levels in amorphous oxides were 0.9 eV from measured absorption, photoemission and detrapping energies (root mean square), which misses our bar of 0.6, though an absorption also has the attraction that these leave out. The error in a change was 1.2 eV, against 2.1 for predicting none. HSE06's thermodynamic levels in two silicate glasses failed against redox potentials in melts: under 80% of pairs were in order, and changes were worse than predicting none. A melt compensates each charge and these cells don't, and the errors follow the defect's charge, by about 1 eV for each unit.", "warnings": ["Some of these results are doubtful; see the notes after them."], "definitions": "A level is the Fermi level at which two relaxed charges are equal in energy, whatever barrier lies between them. A vertical level keeps the atoms of its first charge, and has no attraction between electron and hole. Each method's edges are its own highest filled and lowest empty levels of the same cell with nothing added. They can be tail states, and they and the film's own traps can lie on the miscoordinated atoms that a fast quench leaves. U is the level at which a charge gains an electron less that at which it loses one. It is given only at sites where every carrier is on or beside the defect, so its mean needn't be the difference of the mean levels. A carrier counts as spread if under about half of it lies in a sphere of 15 atoms' volume. So small a cell can't hold a shallow, hydrogen-like state. A state with no unpaired electron is spin-restricted. Each method has its own state of each charge, which is the lowest that it found, except that one with a spread carrier has to be 0.7 eV lower to count, and one with a carrier trapped elsewhere 0.5 eV. Charges that weren't tried can be lower, as the film itself can trap further carriers. A bond is any contact within 0.45 Å of the covalent radii's sum that no third atom bridges at over 80°. Formation energies have the Fermi level at the method's own valence edge, and exchange atoms with graphite and O₂ molecules. They leave out what the glass itself gained, where undoing the defect shows a gain.", "charges_tried": ["+2", "+1", "0", "−1", "−2"], "sites": 6, "levels": [{"charges": "+2/+1", "above_valence_edge_in_hse06_ev": {"mean": 1.22, "standard_deviation": 0.41, "sites": 6}, "below_conduction_edge_in_hse06_ev": {"mean": 6.28, "standard_deviation": 0.4, "sites": 6}, "above_valence_edge_by_site_in_hse06_ev": [1.42, 1.64, 0.92, 1.22, 1.55, 0.56], "above_valence_edge_in_r2scan_ev": {"mean": 0.27, "standard_deviation": 0.44, "sites": 6}}, {"charges": "+1/0", "above_valence_edge_in_hse06_ev": {"mean": 2.5, "standard_deviation": 0.61, "sites": 6}, "below_conduction_edge_in_hse06_ev": {"mean": 4.99, "standard_deviation": 0.61, "sites": 6}, "above_valence_edge_by_site_in_hse06_ev": [2.64, 2.64, 3.14, 2.25, 2.93, 1.41], "above_valence_edge_in_r2scan_ev": {"mean": 1.51, "standard_deviation": 0.58, "sites": 6}}, {"charges": "0/−1", "above_valence_edge_in_hse06_ev": {"mean": 5.18, "standard_deviation": 0.25, "sites": 6}, "below_conduction_edge_in_hse06_ev": {"mean": 2.31, "standard_deviation": 0.23, "sites": 6}, "above_valence_edge_by_site_in_hse06_ev": [5.29, 5.53, 4.81, 5.3, 5.04, 5.11], "above_valence_edge_in_r2scan_ev": {"mean": 4.26, "standard_deviation": 0.18, "sites": 6}}, {"charges": "−1/−2", "above_valence_edge_in_hse06_ev": {"mean": 6.65, "standard_deviation": 0.92, "sites": 6}, "below_conduction_edge_in_hse06_ev": {"mean": 0.84, "standard_deviation": 0.91, "sites": 6}, "above_valence_edge_by_site_in_hse06_ev": [7.48, 6.09, 5.19, 7.4, 6.44, 7.33], "above_valence_edge_in_r2scan_ev": {"mean": 5.78, "standard_deviation": 0.88, "sites": 6}}], "vertical_levels": [{"from_charge": "+2", "to_charge": "+1", "above_valence_edge_in_hse06_ev": {"mean": 3.09, "standard_deviation": 0.34, "sites": 6}, "below_conduction_edge_in_hse06_ev": {"mean": 4.4, "standard_deviation": 0.34, "sites": 6}, "above_valence_edge_by_site_in_hse06_ev": [2.94, 3.71, 3.13, 3.01, 3.09, 2.67]}, {"from_charge": "+1", "to_charge": "+2", "above_valence_edge_in_hse06_ev": {"mean": -0.72, "standard_deviation": 0.59, "sites": 6}, "below_conduction_edge_in_hse06_ev": {"mean": 8.21, "standard_deviation": 0.58, "sites": 6}, "above_valence_edge_by_site_in_hse06_ev": [-0.05, -1.05, -0.92, -1.0, 0.07, -1.37], "notes_on_hse06": ["At 5 of the 6 sites it lies within the valence band."]}, {"from_charge": "+1", "to_charge": "0", "above_valence_edge_in_hse06_ev": {"mean": 4.99, "standard_deviation": 0.36, "sites": 6}, "below_conduction_edge_in_hse06_ev": {"mean": 2.51, "standard_deviation": 0.34, "sites": 6}, "above_valence_edge_by_site_in_hse06_ev": [5.54, 4.66, 4.82, 5.0, 5.27, 4.63]}, {"from_charge": "0", "to_charge": "+1", "above_valence_edge_in_hse06_ev": {"mean": 0.16, "standard_deviation": 0.15, "sites": 6}, "below_conduction_edge_in_hse06_ev": {"mean": 7.34, "standard_deviation": 0.16, "sites": 6}, "above_valence_edge_by_site_in_hse06_ev": [0.13, 0.08, 0.38, 0.24, 0.15, -0.05], "notes_on_hse06": ["At 1 of the 6 sites it lies within the valence band."]}, {"from_charge": "0", "to_charge": "−1", "above_valence_edge_in_hse06_ev": {"mean": 6.45, "standard_deviation": 0.13, "sites": 5}, "below_conduction_edge_in_hse06_ev": {"mean": 1.04, "standard_deviation": 0.11, "sites": 5}, "above_valence_edge_by_site_in_hse06_ev": [6.6, null, 6.34, 6.59, 6.39, 6.35], "notes_on_hse06": ["At 1 of the 6 sites there is no value, as a carrier lay away from the defect, the orbital nearest the gap wasn't the defect's, the changed state wasn't found on it, or a calculation failed. The mean leaves such sites out."]}, {"from_charge": "−1", "to_charge": "0", "above_valence_edge_in_hse06_ev": {"mean": 3.2, "standard_deviation": 1.15, "sites": 6}, "below_conduction_edge_in_hse06_ev": {"mean": 4.3, "standard_deviation": 1.14, "sites": 6}, "above_valence_edge_by_site_in_hse06_ev": [3.97, 2.52, 1.15, 3.98, 3.72, 3.85]}, {"from_charge": "−1", "to_charge": "−2", "above_valence_edge_in_hse06_ev": {"mean": 8.0, "standard_deviation": 0.78, "sites": 6}, "below_conduction_edge_in_hse06_ev": {"mean": -0.51, "standard_deviation": 0.77, "sites": 6}, "above_valence_edge_by_site_in_hse06_ev": [8.56, 7.81, 6.5, 8.49, 8.3, 8.37], "notes_on_hse06": ["At 5 of the 6 sites it lies within the conduction band."]}, {"from_charge": "−2", "to_charge": "−1", "above_valence_edge_in_hse06_ev": {"mean": 5.35, "standard_deviation": 1.09, "sites": 6}, "below_conduction_edge_in_hse06_ev": {"mean": 2.14, "standard_deviation": 1.08, "sites": 6}, "above_valence_edge_by_site_in_hse06_ev": [6.38, 4.23, 3.96, 6.28, 5.04, 6.23]}], "u_by_charge_in_hse06_ev": {"+1": {"mean": 1.28, "standard_deviation": 0.49, "sites": 6}, "0": {"mean": 2.68, "standard_deviation": 0.71, "sites": 6}, "−1": {"mean": 1.47, "standard_deviation": 0.84, "sites": 6}}, "states_in_hse06": [{"charge": "+2", "sites_by_where_its_carriers_lie": {"on or beside the defect": 6}, "sites_where_it_is_the_lowest_of_the_charges_tried_somewhere_in_the_gap": 6, "sites_by_unpaired_electrons": {"0": 6}, "sites_with_a_new_bond_between_anions": {"C–O": 6}, "bonds_of_the_added_C": {"Si": {"mean_number": 2.0, "mean_length_angstrom": 1.92}, "O": {"mean_number": 1.0, "mean_length_angstrom": 1.25}}, "formation_energy_in_r2scan_ev": {"mean": 6.21, "standard_deviation": 1.08, "sites": 6}}, {"charge": "+1", "sites_by_where_its_carriers_lie": {"on or beside the defect": 6}, "sites_where_it_is_the_lowest_of_the_charges_tried_somewhere_in_the_gap": 6, "sites_by_unpaired_electrons": {"1": 6}, "sites_by_element_with_most_spin": {"C": 6}, "sites_with_a_new_bond_between_anions": {"C–O": 6}, "spin_on_the_added_C_where_the_state_has_unpaired_electrons": {"mean": 0.77, "standard_deviation": 0.07, "sites": 6}, "bonds_of_the_added_C": {"Si": {"mean_number": 2.0, "mean_length_angstrom": 1.84}, "O": {"mean_number": 1.0, "mean_length_angstrom": 1.45}}, "formation_energy_in_r2scan_ev": {"mean": 6.48, "standard_deviation": 0.72, "sites": 6}}, {"charge": "0", "sites_by_where_its_carriers_lie": {"on or beside the defect": 6}, "sites_where_it_is_the_lowest_of_the_charges_tried_somewhere_in_the_gap": 6, "sites_by_unpaired_electrons": {"2": 5, "0": 1}, "sites_by_element_with_most_spin": {"C": 5}, "sites_with_a_new_bond_between_anions": {"C–O": 1}, "spin_on_the_added_C_where_the_state_has_unpaired_electrons": {"mean": 1.7, "standard_deviation": 0.02, "sites": 5}, "bonds_of_the_added_C": {"Si": {"mean_number": 2.2, "mean_length_angstrom": 1.82}, "O": {"mean_number": 0.2, "mean_length_angstrom": 1.48}}, "formation_energy_in_r2scan_ev": {"mean": 8.0, "standard_deviation": 0.38, "sites": 6}}, {"charge": "−1", "sites_by_where_its_carriers_lie": {"on or beside the defect": 6}, "sites_where_it_is_the_lowest_of_the_charges_tried_somewhere_in_the_gap": 6, "sites_by_unpaired_electrons": {"1": 6}, "sites_by_element_with_most_spin": {"C": 6}, "spin_on_the_added_C_where_the_state_has_unpaired_electrons": {"mean": 0.8, "standard_deviation": 0.01, "sites": 6}, "bonds_of_the_added_C": {"Si": {"mean_number": 2.3, "mean_length_angstrom": 1.8}}, "formation_energy_in_r2scan_ev": {"mean": 12.26, "standard_deviation": 0.32, "sites": 6}}, {"charge": "−2", "sites_where_it_is_the_lowest_of_the_charges_tried_somewhere_in_the_gap": 6, "sites_by_unpaired_electrons": {"0": 6}, "bonds_of_the_added_C": {"Si": {"mean_number": 2.5, "mean_length_angstrom": 1.74}}, "formation_energy_in_r2scan_ev": {"mean": 18.04, "standard_deviation": 1.1, "sites": 6}}], "film": {"cells": 6, "atoms_in_a_cell": {"O": 72, "Si": 36}, "atoms_of_all_its_cells_by_number_of_bonds_in_r2scan": {"O": {"2": 432}, "Si": {"4": 216}}, "density_in_r2scan_rvv10_g_per_cm3": 2.26, "static_dielectric_constant_in_r2scan": 3.8, "electronic_dielectric_constant_in_r2scan": 2.14, "gap_in_hse06_ev": 7.49, "gap_in_r2scan_ev": 6.37, "cells_found_to_trap_one_hole_stably_with_nothing_added_in_hse06": "2 of 6", "cells_found_to_trap_one_electron_stably_with_nothing_added_in_hse06": "1 of 6"}, "notes_on_the_results": {"warnings": ["HSE06 often shares a hole between two O in silica, as at five of our six sites of Al there, where spin resonance finds it on one."]}, "run_times": ["a batch of r²SCAN relaxations in our DFT code, 127 runs (108 atoms): 15 to 792 s each on 16 vCPUs (AMD EPYC, Intel Xeon).", "a batch of r²SCAN single points in our DFT code, 6 runs (108 atoms): 9 to 12 s each on 16 vCPUs (AMD EPYC).", "a batch of HSE06 relaxations in our DFT code, 43 runs (2 to 108 atoms): 22 to 727 s each on 16 vCPUs (AMD EPYC, Intel Xeon).", "a batch of HSE06 single points in our DFT code, 12 runs (108 atoms): 28 to 1,550 s each on 16 vCPUs (AMD EPYC)."]}